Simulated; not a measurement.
{"material": "amorphous SiO₂/largely crystalline HfO₂ with an oxide layer of 75% La and 25% Lu", "family": "dipole layers between amorphous silica and largely crystalline hafnia", "design": {"dopant": "Lu", "codopant": "La", "share": 75}, "added_cations_1e14_per_cm2": {"La": 5.44, "Lu": 1.81}, "method": "Learned potentials made this structure. NEP89 quenched the two films, and PET-MAD relaxed them, and then, with every mass set to 25 u, melted the middle of the stack at 5000 K, held it at 3200 K for 4.5 ps, cooled it to 1400 K in 9 ps and then to 100 K, and relaxed it. r²SCAN at 500 eV (PAW, Γ point, dipole correction) then relaxed it for up to 12 steps, towards 0.12 eV/Å. Atoms tagged 0 stayed where the potentials put them, and those tagged 2 moved as one body. The undoped stacks' and crystalline oxides' values were calculated beforehand in the DFT code, with the same PAW files. A threshold shift is the vacuum step of a blank, which is the same stack with a layer of HfO₂, less this stack's.", "check_against_measurements": "This method missed its check: for six elements, differences between mean shifts were 0.32 V off, where 0.25 was allowed and predicting no change gives 0.44. That supports a large change's direction, and not its size. The other quantities are unchecked. No measured shift was compared for Lu.", "limits": "There is no silicon channel, gate metal or fixed charge, and the layer was put at the interface by hand. The potentials have no explicit long-range electrostatics. PET-MAD's energies favour large dipoles more than r²SCAN's do, so it probably exaggerates differences between layers. The slab's free faces can set its gap. The melt's height is fixed by an assumed volume for each oxide, which the added thickness mostly repeats.", "note": "This is one small glass. Its step scatters from glass to glass by 0.6 to 1.2 V, depending on the layer, so only the mean of many is a prediction. A state's shares are as the DFT code divides it among the atoms, and another division would give other shares.", "zero_of_the_shifts": "The blank only adds HfO₂ to HfO₂, which should shift nothing, yet its vacuum step lies 0.26 ± 0.05 V from that of the stack with no layer, for an unknown cause. So the zero of these shifts is unsure by about that much, and those from the blank were mostly more negative than the measured ones.", "threshold_shift_of_all_cells_V": {"mean": -0.518, "standard_error": 0.065, "cells": 128, "mean_from_the_stack_with_no_layer": -0.254}, "r2SCAN": {"vacuum_step_hafnia_less_silica_eV": -0.381, "slab_gap_eV": 4.319, "highest_filled_state_shares": {"Si": 0.0, "O": 0.95, "Hf": 0.04, "La": 0.01, "Lu": 0.0}, "lowest_empty_state_shares": {"Si": 0.18, "O": 0.65, "Hf": 0.06, "La": 0.08, "Lu": 0.03}, "threshold_shift_V": -1.452, "largest_force_left_eV_per_angstrom": 1.151, "dopants": {"La": {"effective_coordination_number": 5.49, "oxygen_bond_angstrom": 2.405, "share_of_its_oxygens_on_Si": 0.52, "share_of_its_oxygens_on_Hf": 0.59}, "Lu": {"effective_coordination_number": 4.5, "oxygen_bond_angstrom": 2.186, "share_of_its_oxygens_on_Si": 0.7, "share_of_its_oxygens_on_Hf": 0.4}}, "Si_O_Si_bridges": 39, "oxygens_on_one_Si": 18, "O_O_bonds": 0}, "structure_from_the_learned_potentials": {"cell_angstrom": [10.5, 10.5, 29.0], "elements": "Si O O O O Si O Si O O O O O O O O Si O O O O Si Si O Si Si Si Si O O O O O O O O O Si O O O Si Si O O O Si O Si Si Si Si O O Si O O O O O O O Si Si O O Si Si O Si O O Hf O O O Hf O O Hf O Hf Hf Hf O O O Hf Hf Hf O O O O O O O O O O O Hf O Hf Hf O O O Hf Hf O Hf O Hf O O O O O Hf Hf O O O O O Hf O O O O Hf Hf O Hf O O O O O O O Hf Hf La Lu O O La O La O O La O O O O O Lu La O La O", "tags": "11111001100110100000000001110111011111111100100110011011011010110000000121211111112121121212121212212222112111111121222221222111221221112222122211111111111111111111", "positions_angstrom": [[8.526, 9.842, 11.58], [8.189, 9.853, 16.508], [4.959, 8.135, 13.737], [0.603, 7.371, 11.466], [4.093, 10.439, 10.368], [8.188, 0.898, 6.698], [1.486, 5.811, 5.05], [2.593, 0.014, 11.028], [9.691, 4.135, 14.114], [5.612, 6.841, 7.046], [10.018, 4.666, 8.309], [8.396, 3.406, 10.118], [2.181, 2.089, 16.431], [2.063, 1.444, 7.67], [8.716, 8.987, 10.234], [3.98, 1.221, 5.721], [5.26, 0.381, 6.292], [0.76, 6.857, 7.365], [5.217, 0.581, 7.892], [10.128, 4.132, 5.802], [8.543, 2.496, 7.025], [6.962, 6.324, 7.845], [1.515, 7.2, 5.959], [6.756, 0.891, 5.886], [4.861, 9.972, 9.0], [1.456, 5.967, 11.302], [9.313, 2.149, 10.538], [6.427, 8.862, 13.84], [9.312, 0.175, 5.724], [2.524, 1.472, 11.697], [10.078, 2.427, 11.953], [5.892, 3.479, 10.762], [3.102, 7.544, 6.172], [0.817, 2.832, 19.475], [2.907, 6.668, 15.726], [9.9, 9.586, 12.434], [6.268, 9.463, 9.609], [0.81, 1.198, 16.415], [1.599, 10.314, 9.799], [10.33, 1.613, 9.338], [6.771, 5.502, 9.256], [6.094, 3.91, 16.272], [1.259, 4.335, 5.763], [4.125, 8.691, 8.307], [1.551, 5.705, 9.679], [7.865, 5.227, 6.979], [2.407, 1.551, 6.039], [0.979, 8.156, 14.013], [0.171, 3.59, 12.912], [0.943, 5.465, 8.186], [9.067, 4.085, 7.058], [7.724, 9.143, 8.97], [3.193, 0.646, 14.061], [0.387, 9.993, 7.589], [0.728, 8.6, 12.491], [10.088, 2.279, 16.293], [1.448, 0.438, 5.343], [8.343, 0.895, 11.044], [2.791, 5.98, 12.202], [7.754, 7.709, 8.278], [1.464, 2.913, 13.661], [8.077, 10.421, 8.044], [7.126, 4.477, 10.524], [2.768, 1.983, 13.251], [0.643, 8.482, 5.406], [5.111, 9.277, 5.967], [0.287, 9.986, 5.966], [4.492, 8.036, 6.85], [2.027, 2.975, 5.306], [0.948, 0.635, 8.59], [1.867, 4.512, 7.266], [0.489, 4.815, 11.933], [8.581, 9.742, 22.412], [0.37, 0.065, 15.373], [4.7, 9.735, 23.898], [3.549, 2.784, 20.215], [10.225, 0.872, 19.793], [8.776, 1.08, 18.454], [8.988, 8.132, 18.282], [2.473, 2.833, 18.374], [6.097, 6.202, 19.81], [4.997, 7.972, 19.822], [0.746, 0.981, 23.509], [2.308, 6.365, 17.652], [7.466, 0.993, 22.129], [0.888, 6.093, 19.426], [4.008, 3.015, 13.214], [5.998, 0.988, 23.522], [9.901, 4.288, 16.276], [3.338, 6.226, 22.418], [0.917, 9.629, 19.939], [1.891, 9.728, 23.936], [7.44, 2.956, 16.363], [4.7, 6.23, 23.9], [3.55, 7.831, 18.401], [1.893, 6.226, 23.937], [3.556, 1.029, 18.375], [7.146, 6.242, 23.95], [1.895, 2.727, 23.936], [8.935, 6.225, 20.253], [4.75, 4.486, 21.934], [0.748, 7.979, 23.513], [4.746, 0.983, 21.937], [0.747, 4.479, 23.512], [7.579, 9.792, 18.495], [3.608, 9.725, 20.208], [4.703, 2.738, 23.891], [6.254, 1.023, 18.116], [7.539, 2.68, 18.609], [2.436, 9.599, 18.448], [8.976, 4.293, 18.159], [5.0, 0.986, 19.853], [1.061, 8.062, 17.785], [10.127, 4.552, 19.864], [9.993, 0.993, 21.925], [0.881, 0.585, 17.962], [9.998, 7.987, 21.929], [4.75, 7.978, 21.94], [9.95, 9.742, 23.883], [5.997, 4.488, 23.524], [8.584, 6.242, 22.418], [1.106, 4.758, 17.0], [7.468, 7.99, 22.132], [7.146, 2.74, 23.944], [7.143, 9.74, 23.942], [8.88, 9.764, 20.244], [4.826, 4.62, 19.834], [3.077, 9.67, 16.46], [2.22, 0.978, 22.121], [9.952, 6.237, 23.891], [8.846, 2.803, 20.298], [8.582, 2.743, 22.414], [3.336, 9.729, 22.419], [4.684, 3.263, 15.929], [10.315, 7.884, 19.749], [6.096, 2.802, 20.0], [9.995, 4.49, 21.928], [2.224, 7.977, 22.128], [7.468, 4.495, 22.134], [2.22, 4.478, 22.123], [3.395, 4.625, 18.292], [9.954, 2.738, 23.885], [5.999, 7.986, 23.527], [3.336, 2.73, 22.414], [7.466, 6.38, 17.958], [3.011, 8.756, 14.582], [6.286, 5.169, 15.242], [6.243, 8.27, 18.126], [4.562, 0.914, 16.084], [2.157, 9.391, 12.128], [3.915, 5.238, 14.072], [7.166, 9.598, 12.445], [7.6, 7.798, 14.243], [8.335, 1.129, 14.958], [6.18, 10.243, 14.678], [6.138, 9.811, 20.078], [3.665, 6.22, 20.394], [9.002, 6.044, 15.906], [7.17, 2.343, 13.557], [7.909, 5.69, 13.901], [5.803, 1.727, 12.079], [6.113, 4.322, 17.894], [9.868, 8.438, 15.965], [7.502, 5.288, 11.883]]}, "structure_after_r2SCAN": {"cell_angstrom": [10.5, 10.5, 29.0], "elements": "Si O O O O Si O Si O O O O O O O O Si O O O O Si Si O Si Si Si Si O O O O O O O O O Si O O O Si Si O O O Si O Si Si Si Si O O Si O O O O O O O Si Si O O Si Si O Si O O Hf O O O Hf O O Hf O Hf Hf Hf O O O Hf Hf Hf O O O O O O O O O O O Hf O Hf Hf O O O Hf Hf O Hf O Hf O O O O O Hf Hf O O O O O Hf O O O O Hf Hf O Hf O O O O O O O Hf Hf La Lu O O La O La O O La O O O O O Lu La O La O", "tags": "11111001100110100000000001110111011111111100100110011011011010110000000121211111112121121212121212212222112111111121222221222111221221112222122211111111111111111111", "positions_angstrom": [[8.676, 9.934, 11.543], [8.506, 10.176, 16.007], [5.347, 7.726, 13.208], [0.817, 7.662, 11.251], [4.13, 10.544, 10.33], [8.188, 0.898, 6.698], [1.486, 5.811, 5.05], [2.624, 0.23, 10.945], [9.77, 4.101, 13.887], [5.612, 6.841, 7.046], [10.018, 4.666, 8.309], [8.438, 3.44, 9.946], [2.566, 2.315, 15.941], [2.063, 1.444, 7.67], [8.785, 9.069, 10.199], [3.98, 1.221, 5.721], [5.26, 0.381, 6.292], [0.76, 6.857, 7.365], [5.217, 0.581, 7.892], [10.128, 4.132, 5.802], [8.543, 2.496, 7.025], [6.962, 6.324, 7.845], [1.515, 7.2, 5.959], [6.756, 0.891, 5.886], [4.861, 9.972, 9.0], [1.575, 6.2, 11.199], [9.398, 2.251, 10.414], [6.612, 8.716, 13.594], [9.312, 0.175, 5.724], [2.444, 1.771, 11.334], [10.303, 2.678, 11.68], [5.987, 3.346, 10.562], [3.102, 7.544, 6.172], [1.301, 3.032, 19.003], [3.367, 6.818, 15.435], [10.045, 9.686, 12.398], [6.274, 9.466, 9.617], [1.197, 1.435, 15.939], [1.611, 10.32, 9.783], [10.323, 1.632, 9.217], [6.741, 5.516, 9.236], [6.504, 4.166, 15.925], [1.259, 4.335, 5.763], [4.125, 8.691, 8.307], [1.597, 5.733, 9.634], [7.865, 5.227, 6.979], [2.407, 1.551, 6.039], [1.324, 8.2, 13.837], [0.325, 3.816, 12.692], [0.943, 5.465, 8.186], [9.067, 4.085, 7.058], [7.734, 9.146, 8.972], [3.736, 1.175, 13.434], [0.387, 9.993, 7.589], [0.948, 8.782, 12.397], [10.478, 2.529, 15.968], [1.448, 0.438, 5.343], [8.508, 1.02, 11.096], [2.94, 6.21, 12.002], [7.754, 7.709, 8.278], [1.694, 3.246, 13.375], [8.077, 10.421, 8.044], [7.146, 4.428, 10.416], [2.976, 2.424, 12.772], [0.643, 8.482, 5.406], [5.111, 9.277, 5.967], [0.287, 9.986, 5.966], [4.492, 8.036, 6.85], [2.027, 2.975, 5.306], [0.948, 0.635, 8.59], [1.867, 4.512, 7.266], [0.467, 5.222, 11.939], [9.082, 10.03, 21.935], [0.652, 0.416, 14.816], [5.202, 10.023, 23.421], [4.028, 3.066, 19.718], [10.699, 1.146, 19.316], [9.197, 1.335, 18.03], [9.403, 8.454, 17.837], [2.92, 3.144, 17.845], [6.579, 6.495, 19.373], [5.464, 8.258, 19.352], [1.248, 1.269, 23.032], [2.793, 6.597, 17.407], [7.967, 1.281, 21.652], [1.409, 6.369, 19.084], [4.14, 3.488, 12.524], [6.499, 1.276, 23.045], [10.356, 4.525, 15.969], [3.84, 6.514, 21.941], [1.391, 9.927, 19.505], [2.393, 10.016, 23.459], [7.878, 3.254, 15.989], [5.202, 6.518, 23.422], [4.011, 8.148, 17.926], [2.394, 6.514, 23.46], [3.942, 1.297, 17.89], [7.647, 6.53, 23.473], [2.397, 3.015, 23.458], [9.438, 6.498, 19.773], [5.252, 4.774, 21.457], [1.25, 8.267, 23.036], [5.248, 1.271, 21.46], [1.249, 4.767, 23.035], [7.988, 10.077, 18.073], [4.088, 10.016, 19.732], [5.205, 3.026, 23.414], [6.678, 1.324, 17.672], [7.99, 2.942, 18.214], [2.865, 9.888, 17.971], [9.405, 4.579, 17.759], [5.415, 1.273, 19.366], [1.474, 8.274, 17.423], [10.642, 4.823, 19.409], [10.495, 1.281, 21.448], [1.224, 0.718, 17.432], [10.499, 8.275, 21.452], [5.252, 8.266, 21.463], [10.452, 10.03, 23.406], [6.498, 4.776, 23.047], [9.085, 6.53, 21.941], [1.57, 4.882, 16.795], [7.97, 8.278, 21.655], [7.648, 3.028, 23.467], [7.644, 10.028, 23.464], [9.351, 10.02, 19.785], [5.333, 4.883, 19.381], [3.275, 9.927, 15.949], [2.721, 1.266, 21.644], [10.453, 6.525, 23.414], [9.349, 3.086, 19.838], [9.083, 3.031, 21.936], [3.838, 10.017, 21.942], [5.061, 3.62, 15.536], [10.766, 8.185, 19.298], [6.578, 3.059, 19.614], [10.496, 4.778, 21.451], [2.725, 8.265, 21.651], [7.97, 4.783, 21.656], [2.721, 4.766, 21.646], [3.914, 4.9, 17.857], [10.455, 3.026, 23.408], [6.501, 8.274, 23.05], [3.838, 3.018, 21.937], [7.915, 6.654, 17.503], [3.519, 8.641, 14.334], [6.784, 5.45, 14.958], [6.686, 8.535, 17.682], [4.961, 1.188, 15.543], [2.314, 9.679, 12.129], [4.462, 5.46, 13.641], [7.282, 9.739, 12.361], [7.977, 7.924, 13.965], [8.751, 1.409, 14.635], [5.888, 9.755, 14.608], [6.609, 10.107, 19.631], [4.132, 6.51, 19.887], [9.59, 6.302, 15.496], [6.686, 1.881, 13.857], [8.37, 5.895, 13.614], [5.817, 1.608, 11.904], [6.55, 4.581, 17.532], [10.328, 8.763, 15.637], [7.513, 5.193, 11.797]]}, "run_times": ["melt and quench of 2 cells with the learned potential PET-MAD, 64 runs (164 atoms): 2,238 to 6,788 s each on 4 vCPUs (AMD EPYC, Intel Xeon).", "r²SCAN relaxation, 128 runs (164 atoms): 142 to 1,430 s each on 16 vCPUs (AMD EPYC, Intel Xeon).", "HSE06 single point, 4 runs (164 atoms): 454 to 847 s each on 16 vCPUs (AMD EPYC, Intel Xeon)."]}